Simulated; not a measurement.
{"material": "amorphous Sn₁₄Se₈₆", "family": "selector and phase-change alloys", "design": {"base": "Se", "second": "Sn", "second_percent": 14, "third": null, "third_percent": 0, "fourth": null, "fourth_percent": 0}, "nominal_atomic_percent": {"Se": 86.0, "Sn": 14.0}, "method": "One cell of this glass, which learned potentials quenched from the melt and DFT then relaxed. One cell's values scatter about the glass's. The melts were cooled under a load, which was chosen to bring six trial glasses near their measured densities. So fast a quench leaves more disorder than a real glass has, and the composition may really crystallise or unmix. VASP then calculated the cells in r²SCAN+rVV10 at one k-point, without spin. A cell counts as relaxed if no force is over 0.15 eV/Å. A learned potential proposes how the ions follow a strain or a field, and directions in which it slides are pinned. That can leave one cell's modulus a fifth too high. The moduli are Voigt's averages, an upper bound. Neighbours are counted within 0.4 Å of the sum of their covalent radii but not across four-membered rings, and their means are over the atoms. The mean bond length averages each kind of bond's median. The formation energy is from the elements' crystals and molecules, whose runs had their own cutoff and k-meshes, with no correction. The electrons' responses are plain r²SCAN's. The spectrum is of independent electrons on a finer mesh, with the empty bands raised by HSE06's shift. Tauc's line is fitted where α is 100,000 to 400,000 per cm. The index is at 1550 nm, from that spectrum alone. The index leaves out the defects' absorption, below the Tauc gap or under 0.25 eV in r²SCAN. A nearly gapless cell's index can be a fifth from the others'.", "check_against_measurements": {"summary": "Against measurements on chalcogenide films and glasses, this method's mean error, and its root-mean-square error in a change, were: density 3% low and 4% (32 cases, and 1 with no value); Young's modulus 14% low and 20% (32 cases); index 7% high and 11% (18 cases); dielectric constant κ 4% high and 24% (8 cases, and 2 with no value); Tauc gap 22% low and 29% (27 cases). Over amorphous materials of all sorts, they were 1% high and 2% for 50 bond lengths, and 1% high and 13% for 53 coordination numbers. Between like materials the Tauc gap did no better than predicting no change. There were too few cases to judge dielectric constant κ. No formation energy or thermal conductivity was compared.", "properties": {"density": {"bar": "met", "least_change_taken_as_resolved": "10%"}, "Young's modulus": {"bar": "missed, with an error in a change of 20%, against a bar of 13% and 44% for predicting no change", "least_change_taken_as_resolved": "22%"}, "refractive index": {"bar": "missed, with an error in a change of 11%, against a bar of 3.5% and 22% for predicting no change", "least_change_taken_as_resolved": "13%"}, "mean bond length": {"bar": "missed, with an error in a change of 2.7% among films, against a bar of 2% and 22% for predicting no change", "least_change_taken_as_resolved": "4%"}, "mean coordination number": {"bar": "missed, with an error in a change of 13% (15% among films), against a bar of 10% and 69% for predicting no change", "least_change_taken_as_resolved": "17%"}}, "failed": {"Tauc gap, between like materials": "an error in a change of 29%, against a bar of 9% and 24% for predicting no change"}}, "atoms_in_the_cell": {"Se": 86, "Sn": 14}, "density_g_per_cm3": 4.498, "youngs_modulus_gpa": 12.659, "mean_coordination": 2.32, "mean_bond_length_angstrom": 2.467, "formation_energy_ev_per_atom": -0.052, "static_dielectric_constant": 10.5, "refractive_index": 2.781, "tauc_gap_ev": 1.129, "bulk_modulus_gpa": 10.864, "shear_modulus_gpa": 4.847, "electronic_dielectric_constant": 7.365, "hse06_gap_between_levels_at_gamma_ev": 1.468, "failures": [], "structure_from_the_learned_potential": {"cubic_cell_side_angstrom": 14.634, "positions_angstrom": {"Se": [[6.953, 11.541, 9.831], [2.836, 1.403, 1.111], [4.16, 1.03, 2.997], [11.759, 13.148, 12.487], [11.037, 4.066, 2.909], [13.451, 6.369, 4.554], [4.057, 5.681, 9.64], [13.074, 10.931, 0.822], [1.861, 8.15, 10.553], [13.819, 2.514, 14.572], [5.086, 8.529, 2.217], [5.62, 1.617, 6.183], [3.475, 7.122, 13.231], [12.73, 6.872, 0.191], [11.83, 0.233, 2.197], [9.45, 10.368, 7.996], [0.48, 9.043, 8.934], [3.267, 5.045, 3.925], [0.35, 11.131, 10.058], [12.639, 1.914, 9.381], [7.946, 11.652, 2.403], [1.156, 7.216, 1.537], [9.233, 2.64, 6.684], [1.142, 13.384, 7.656], [6.821, 5.126, 3.285], [11.451, 2.114, 11.412], [6.095, 4.313, 1.186], [2.296, 4.108, 9.862], [14.148, 0.282, 4.6], [3.727, 11.108, 8.299], [10.375, 6.598, 6.096], [13.334, 4.187, 5.508], [3.317, 6.949, 7.778], [7.387, 1.789, 7.786], [9.41, 1.181, 10.571], [3.777, 2.74, 7.069], [4.419, 3.564, 13.216], [3.015, 12.819, 12.079], [10.398, 7.005, 10.074], [0.9, 4.465, 11.714], [2.269, 8.927, 5.275], [3.202, 1.836, 12.272], [1.761, 0.368, 9.364], [8.82, 9.814, 11.561], [6.528, 8.975, 5.559], [9.743, 13.794, 7.806], [12.895, 13.059, 5.245], [6.559, 0.411, 14.232], [0.761, 13.194, 12.515], [8.264, 1.185, 3.168], [6.658, 13.015, 5.939], [0.171, 4.434, 7.286], [11.188, 11.897, 10.503], [10.273, 10.651, 5.82], [5.249, 9.961, 9.648], [0.356, 3.373, 1.812], [13.569, 10.044, 11.595], [2.473, 5.746, 0.27], [6.21, 12.987, 11.575], [1.605, 14.306, 5.611], [13.422, 0.29, 0.454], [2.79, 12.051, 1.971], [13.687, 5.798, 11.125], [6.869, 5.35, 6.368], [8.833, 9.653, 1.51], [14.153, 11.222, 4.409], [9.557, 2.719, 13.861], [1.845, 10.571, 0.387], [4.755, 12.474, 4.626], [11.922, 13.112, 8.696], [10.434, 4.929, 8.93], [6.978, 8.586, 12.279], [10.253, 0.521, 6.042], [5.981, 10.4, 13.551], [6.046, 0.407, 10.474], [6.26, 4.069, 11.808], [0.572, 8.68, 12.564], [9.857, 7.859, 4.137], [9.823, 13.033, 13.777], [9.07, 6.575, 0.163], [10.759, 9.056, 12.767], [4.809, 12.602, 0.958], [10.997, 5.514, 14.028], [7.051, 6.32, 8.514], [12.813, 9.983, 2.989], [0.095, 0.315, 10.915]], "Sn": [[7.529, 1.846, 12.178], [10.078, 1.98, 1.551], [4.004, 9.208, 0.015], [6.261, 1.857, 1.778], [4.291, 5.136, 6.257], [7.911, 11.048, 4.883], [10.621, 10.758, 0.033], [13.423, 5.397, 2.199], [9.173, 5.898, 2.64], [9.108, 7.8, 7.984], [3.053, 7.502, 3.323], [12.952, 4.433, 9.109], [3.903, 14.475, 13.897], [4.362, 10.308, 5.94]]}}, "structure_relaxed_by_dft": {"cubic_cell_side_angstrom": 14.613, "positions_angstrom": {"Se": [[7.272, 11.582, 9.676], [2.806, 1.289, 1.056], [4.145, 0.982, 2.959], [11.634, 13.373, 12.445], [10.968, 3.898, 2.869], [13.511, 6.196, 4.527], [3.596, 5.627, 9.731], [13.13, 11.05, 0.787], [1.729, 8.588, 10.342], [13.797, 2.363, 14.5], [5.226, 8.1, 2.11], [5.596, 1.572, 6.294], [3.33, 7.315, 13.062], [12.772, 6.759, 0.213], [11.749, 0.146, 2.192], [9.828, 10.126, 8.061], [0.431, 9.313, 8.593], [3.171, 4.821, 3.951], [14.52, 11.448, 9.522], [12.768, 2.086, 9.894], [8.425, 11.951, 2.579], [1.18, 7.157, 1.503], [9.175, 2.838, 6.569], [1.625, 13.385, 7.613], [6.776, 4.929, 3.316], [11.317, 2.401, 11.733], [5.968, 4.297, 1.195], [1.765, 4.189, 10.129], [14.151, 0.226, 4.678], [3.976, 10.835, 8.2], [10.247, 6.36, 6.168], [13.274, 4.008, 5.483], [2.995, 6.831, 7.785], [7.475, 1.863, 7.79], [9.506, 1.298, 10.62], [3.814, 2.668, 7.309], [4.399, 3.526, 13.154], [3.135, 12.571, 12.066], [10.009, 6.829, 10.195], [0.416, 5.034, 11.844], [2.52, 8.835, 5.188], [3.055, 1.824, 12.301], [1.867, 0.304, 9.512], [8.918, 9.703, 11.613], [6.883, 8.972, 5.403], [9.788, 13.855, 7.379], [12.995, 12.918, 5.318], [6.526, 0.351, 14.092], [0.936, 12.926, 12.659], [8.174, 1.097, 3.126], [6.823, 12.987, 6.106], [14.579, 4.324, 7.386], [10.771, 12.226, 10.483], [10.567, 10.463, 5.867], [5.676, 9.885, 9.485], [0.342, 3.285, 1.744], [13.256, 10.331, 11.194], [2.49, 5.804, 0.089], [6.345, 12.933, 11.393], [1.72, 14.448, 5.577], [13.384, 0.148, 0.489], [3.057, 11.993, 2.17], [13.275, 6.299, 10.892], [6.661, 5.366, 6.337], [8.985, 9.806, 1.697], [14.228, 11.109, 4.383], [9.169, 2.916, 13.979], [2.021, 10.533, 0.643], [5.026, 12.445, 4.638], [11.78, 13.051, 8.579], [10.101, 4.789, 8.943], [7.049, 8.505, 12.348], [10.386, 0.83, 5.85], [6.085, 10.364, 13.63], [5.932, 0.396, 10.377], [6.177, 3.998, 11.651], [0.335, 9.142, 12.27], [9.921, 7.683, 4.188], [9.767, 13.087, 13.805], [9.047, 6.668, 0.271], [10.856, 9.054, 12.858], [4.971, 12.593, 0.966], [10.918, 5.519, 14.067], [6.781, 6.339, 8.481], [12.874, 9.96, 2.898], [0.217, 0.091, 11.084]], "Sn": [[7.453, 1.794, 12.042], [9.968, 1.837, 1.46], [4.117, 9.143, 0.073], [6.206, 1.804, 1.673], [4.106, 5.043, 6.322], [8.236, 11.158, 5.003], [10.668, 10.826, 0.069], [13.308, 5.213, 2.19], [9.118, 5.782, 2.681], [8.957, 7.677, 7.985], [3.109, 7.273, 3.255], [12.66, 4.515, 9.161], [3.898, 14.361, 13.819], [4.652, 10.189, 5.813]]}}, "run_times": ["melt and quench on a learned NEP in LAMMPS, and an anneal on PET-MAD-S 1.6, 6 runs (100 atoms): 1,341 to 1,720 s each on 4 vCPUs (AMD EPYC).", "r²SCAN+rVV10 relaxation in VASP, 6 runs (100 atoms): 384 to 1,707 s each on 16 vCPUs (AMD EPYC).", "r²SCAN response to a field in VASP, 3 runs (100 atoms): 2,235 to 3,095 s each on 16 vCPUs (AMD EPYC).", "r²SCAN+rVV10 force constants in VASP, 3 runs (100 atoms): 420 to 713 s each on 16 vCPUs (AMD EPYC, Intel Xeon).", "r²SCAN+rVV10 elastic constants in VASP, 6 runs (100 atoms): 619 to 2,073 s each on 16 vCPUs (AMD EPYC, Intel Xeon).", "HSE06 levels in VASP, 4 runs (100 atoms): 223 to 310 s each on 16 vCPUs (AMD EPYC).", "r²SCAN optical spectrum in VASP, 4 runs (100 atoms): 392 to 1,145 s each on 16 vCPUs (AMD EPYC, Intel Xeon).", "r²SCAN response to a field in VASP, with no result: 81 s on 16 vCPUs (Intel Xeon)."]}